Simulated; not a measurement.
{"formula": "Ba2Mg(BO3)2", "space_group": "R-3m", "property": "point defect", "of": {"defect": "Al on Mg's site"}, "method": {"name": "HSE06 supercell at one k-point, with the atoms held where r²SCAN left them after a search in PBEsol, and corrected for its size", "program": "VASP 6.6.1, with our DFT code for the band gap and the permittivities, and pydefect 0.10.1 for the correction"}, "notes": ["Charges from +1 to −1 were calculated, in a supercell of 66 atoms whose images lie 9.9 Å apart. There, at one mean-value k-point, away from Γ, VASP relaxed eleven defect structures with PBEsol, and then, with r²SCAN, the best at each charge that the defect held. A relaxation stops, often at its first step in the second functional, once it is predicted to gain under 4 meV more in the first or 8 meV in the second, and that gain is counted. One that runs out of steps may have up to 50 meV left. The size correction (after Kumagai and Oba) uses a static permittivity of 10.7 to 12.5 by axis.", "Only the nearest neighbours are listed, so longer bonds may be left out.", "The remaining notes are on the crystal's structure and ground state.", "The gap in r²SCAN is typically 20 to 30% too narrow, by our tests."], "caution": "Some of these results are doubtful; see the notes after them.", "structure": {"cell": {"a": 5.352, "c": 16.563}, "sites": [["Ba", "6c", 0, 0, 0.2238], ["Mg", "3a", 0, 0, 0], ["B", "6c", 0, 0, 0.4101], ["O", "18h", 0.1495, 0.8505, 0.5908]], "relaxed_in": "r²SCAN", "starting_structure": "a measured one from the Crystallography Open Database"}, "values": {"host_band_gap_eV": 6.61, "stable_charges": [1, -1], "transition_levels": [{"charges": "+1/-1", "above_valence_band_eV": 4.96, "below_conduction_band_eV": 1.65}]}, "ground_state": {"method": "r²SCAN", "program": "our DFT code", "energy_above_hull_meV_per_atom": 0, "magnetic_order": "none"}, "notes_on_the_results": {"notes": ["VASP then ran HSE06 on four of the defect's structures and on the perfect cell, with the atoms held. Those are the states that were stable in r²SCAN or might become so, and the hybrid hasn't tested any other charge. The valence-band top is the perfect cell's highest level, moved by r²SCAN's step from its k-point to the true top, and the gap of 6.6 eV is HSE06's by our DFT code.", "As the Fermi level rises through the gap, the defect's charge goes from +1 to −1. (+1/−1) lies 4.96 eV above the valence-band top and 1.65 eV below the conduction-band bottom. It takes more than one electron at once (negative U), and there the charge 0 lies 0.70 eV higher.", "Counting from the valence-band top, the study from r²SCAN's energies, in the same gap, has (+1/−1) at 4.96 eV.", "At a charge of +1, it has 6 O at 1.97 Å, where Mg had 6 O at 2.12 Å. At a charge of −1, it has 6 O at 1.88 to 2.02 Å, where Mg had 6 O at 2.12 Å.", "HSE06 often makes so wide a gap too narrow, by a few tenths of an eV or, in the widest, by over 2 eV, so levels may lie further from one edge or both than is given, and one just inside the true gap may be missed."], "on_the_method": {"known_error": "Twenty donors' levels were 0.13 eV from measured ones on average, but the eight deeper than 0.1 eV were 0.3 off and the worst 1.2."}}, "run_times": {"this_property": ["Our DFT code, r²SCAN single point (11 atoms, 108 k-points): 3 s on 4 vCPUs (AMD EPYC 9R45).", "Our DFT code, HSE06 single point with band energies (11 atoms, 50 k-points, bands at 1 k-point): 16 s on 16 vCPUs (AMD EPYC).", "Our DFT code, r²SCAN single point with band energies (11 atoms, 196 k-points, bands at 4 k-points): 7 s on 4 vCPUs (AMD EPYC).", "Our DFT code, r²SCAN DFPT Γ-point phonons, permittivity and Born charges with their ground state (11 atoms, 108 k-points, further k-points of its own for the field's response): 48 s on 4 vCPUs (Intel Xeon 6975P-C).", "pydefect, finite-size charge corrections, 19 runs: 2 to 5 s each on 4 vCPUs, summing to 48 s.", "Its runs, timed or not, include those on the perfect crystal, and the semilocal search for the defect's structures."]}}